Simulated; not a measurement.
{"material": "amorphous SiO₂/largely crystalline HfO₂ with an oxide layer of 50% Ca and 50% Sc", "family": "dipole layers between amorphous silica and largely crystalline hafnia", "design": {"dopant": "Sc", "codopant": "Ca", "share": 50}, "added_cations_1e14_per_cm2": {"Ca": 3.63, "Sc": 3.63}, "method": "Learned potentials made this structure. NEP89 quenched the two films, and PET-MAD relaxed them, and then, with every mass set to 25 u, melted the middle of the stack at 5000 K, held it at 3200 K for 4.5 ps, cooled it to 1400 K in 9 ps and then to 100 K, and relaxed it. r²SCAN at 500 eV (PAW, Γ point, dipole correction) then relaxed it for up to 12 steps, towards 0.12 eV/Å. Atoms tagged 0 stayed where the potentials put them, and those tagged 2 moved as one body. The undoped stacks' and crystalline oxides' values were calculated beforehand in the DFT code, with the same PAW files. A threshold shift is the vacuum step of a blank, which is the same stack with a layer of HfO₂, less this stack's.", "check_against_measurements": "This method missed its check: for six elements, differences between mean shifts were 0.32 V off, where 0.25 was allowed and predicting no change gives 0.44. That supports a large change's direction, and not its size. The other quantities are unchecked. No measured shift was compared for Ca. Measured with Sc alone, in other stacks: −0.05 V for a whole film of its oxide, with fixed charge taken out (Adachi et al., ECS Transactions 11(4), 157, 2007).", "limits": "There is no silicon channel, gate metal or fixed charge, and the layer was put at the interface by hand. The potentials have no explicit long-range electrostatics. PET-MAD's energies favour large dipoles more than r²SCAN's do, so it probably exaggerates differences between layers. The slab's free faces can set its gap. The melt's height is fixed by an assumed volume for each oxide, which the added thickness mostly repeats.", "note": "This is one small glass. Its step scatters from glass to glass by 0.6 to 1.2 V, depending on the layer, so only the mean of many is a prediction. A state's shares are as the DFT code divides it among the atoms, and another division would give other shares.", "zero_of_the_shifts": "The blank only adds HfO₂ to HfO₂, which should shift nothing, yet its vacuum step lies 0.26 ± 0.05 V from that of the stack with no layer, for an unknown cause. So the zero of these shifts is unsure by about that much, and those from the blank were mostly more negative than the measured ones.", "threshold_shift_of_all_cells_V": {"mean": -0.496, "standard_error": 0.076, "cells": 128, "mean_from_the_stack_with_no_layer": -0.231}, "r2SCAN": {"vacuum_step_hafnia_less_silica_eV": -2.18, "slab_gap_eV": 3.171, "highest_filled_state_shares": {"Si": 0.04, "O": 0.94, "Hf": 0.0, "Ca": 0.02, "Sc": 0.0}, "lowest_empty_state_shares": {"Si": 0.0, "O": 0.4, "Hf": 0.55, "Ca": 0.0, "Sc": 0.06}, "threshold_shift_V": 0.776, "largest_force_left_eV_per_angstrom": 0.104, "dopants": {"Ca": {"effective_coordination_number": 5.18, "oxygen_bond_angstrom": 2.366, "share_of_its_oxygens_on_Si": 0.58, "share_of_its_oxygens_on_Hf": 0.63}, "Sc": {"effective_coordination_number": 5.22, "oxygen_bond_angstrom": 2.084, "share_of_its_oxygens_on_Si": 0.37, "share_of_its_oxygens_on_Hf": 0.68}}, "Si_O_Si_bridges": 40, "oxygens_on_one_Si": 16, "O_O_bonds": 0}, "structure_from_the_learned_potentials": {"cell_angstrom": [10.5, 10.5, 28.0], "elements": "Si O Si O O Si Si O Si O O O O Si O Si O O O O Si O Si O O Si Si Si O O O O Si O O Si O O O Si O O O Si O Si O O O O O O O Si Si O O O O O O O Si Si Si O Si O O Si O O O Hf O O O Hf Hf O Hf O O O O O O O O O O Hf O O O Hf O O O Hf O O O O O Hf O O O Hf O Hf O Hf Hf O Hf O O O O O Hf Hf O Hf Hf O O O Hf O Hf Hf O O Hf O O O Hf O Hf Hf O Ca O O O O Ca O Ca O O Ca O O Sc Sc Sc Sc", "tags": "000011000110111111111010000111101010110101001101010011001110000000001100122111212212122122211111112122112221221221221211122211112212211221222111111111111111111111", "positions_angstrom": [[4.75, 7.036, 8.831], [2.42, 5.132, 6.085], [0.911, 1.338, 6.35], [9.968, 1.146, 5.581], [7.899, 0.268, 12.281], [7.046, 5.406, 9.38], [4.015, 5.354, 6.462], [6.361, 6.863, 9.041], [9.177, 10.267, 6.014], [9.983, 7.632, 9.632], [3.486, 0.827, 14.202], [8.077, 5.046, 8.183], [2.81, 4.388, 10.539], [2.066, 1.068, 13.416], [5.822, 4.456, 9.726], [1.719, 6.97, 13.772], [1.983, 2.647, 12.925], [0.178, 7.007, 14.222], [4.605, 1.325, 9.764], [1.69, 8.934, 9.978], [1.616, 4.823, 9.559], [4.184, 5.686, 8.071], [1.502, 9.134, 11.571], [8.884, 2.545, 8.295], [4.571, 6.675, 5.674], [6.017, 2.934, 6.437], [1.333, 4.062, 6.678], [7.504, 1.103, 13.582], [2.077, 7.828, 12.398], [6.38, 8.789, 16.707], [2.101, 0.014, 12.159], [9.097, 10.41, 7.654], [9.463, 5.24, 11.344], [2.568, 8.235, 5.693], [2.21, 5.437, 13.334], [8.727, 3.839, 7.322], [8.085, 9.006, 10.606], [7.105, 0.969, 9.857], [7.56, 3.459, 6.233], [9.377, 8.142, 11.022], [10.188, 4.301, 6.685], [7.339, 2.606, 13.02], [1.618, 2.688, 5.844], [0.97, 7.788, 9.046], [1.726, 6.38, 9.111], [8.157, 0.128, 10.697], [4.386, 8.223, 7.77], [10.388, 9.128, 11.896], [6.209, 0.022, 7.689], [9.592, 0.692, 10.101], [0.701, 8.116, 7.512], [10.209, 9.089, 5.493], [0.14, 4.778, 10.299], [1.92, 3.933, 13.938], [6.171, 10.5, 6.059], [0.667, 1.459, 7.949], [8.008, 5.145, 10.671], [5.112, 3.822, 12.169], [4.127, 7.319, 10.244], [5.818, 1.536, 5.598], [7.659, 10.104, 5.484], [1.819, 3.884, 8.2], [4.148, 8.184, 6.148], [5.887, 1.155, 8.799], [1.2, 8.951, 6.207], [4.926, 4.071, 6.045], [9.696, 1.158, 8.54], [5.078, 9.391, 5.558], [3.122, 3.606, 15.02], [6.394, 3.897, 13.124], [1.77, 10.483, 6.219], [5.759, 2.565, 8.008], [6.812, 5.546, 16.984], [4.143, 2.126, 22.092], [0.142, 9.13, 20.504], [1.17, 2.22, 16.838], [3.819, 9.28, 16.741], [5.186, 9.124, 18.356], [6.808, 7.376, 20.989], [9.324, 4.032, 18.47], [4.145, 5.625, 22.091], [2.999, 0.377, 22.514], [1.334, 3.874, 18.82], [5.442, 7.375, 22.462], [2.595, 7.688, 14.908], [0.144, 5.628, 20.504], [5.393, 9.129, 20.505], [1.274, 9.1, 16.809], [0.19, 3.876, 22.459], [7.918, 2.126, 20.7], [7.921, 5.627, 20.698], [9.181, 5.486, 14.475], [6.58, 7.379, 18.84], [7.772, 7.018, 15.073], [0.589, 4.008, 14.843], [5.272, 5.667, 18.338], [9.302, 7.331, 18.734], [0.937, 0.377, 18.788], [8.249, 3.876, 22.512], [0.022, 5.698, 18.294], [5.39, 2.128, 20.505], [3.001, 7.377, 22.513], [9.522, 6.05, 16.581], [1.354, 7.42, 18.765], [0.139, 2.125, 20.501], [9.394, 2.125, 22.088], [2.998, 3.877, 22.516], [4.041, 7.384, 18.568], [5.44, 3.875, 22.461], [9.397, 9.125, 22.092], [3.716, 1.912, 16.815], [9.394, 5.625, 22.089], [0.192, 0.377, 22.461], [5.958, 6.039, 14.992], [1.558, 3.877, 20.988], [2.671, 9.127, 20.702], [2.724, 7.444, 16.985], [5.393, 5.626, 20.504], [5.027, 7.144, 13.748], [9.108, 9.164, 16.912], [1.672, 5.642, 16.946], [8.251, 0.378, 22.516], [4.145, 9.127, 22.09], [6.808, 0.376, 20.99], [7.199, 5.271, 13.393], [0.016, 8.966, 18.386], [7.942, 7.41, 17.156], [3.899, 0.341, 18.748], [2.668, 2.127, 20.703], [2.672, 5.625, 20.702], [2.506, 3.822, 17.022], [5.441, 0.378, 22.463], [1.557, 0.376, 20.986], [4.774, 2.166, 15.141], [4.033, 3.958, 18.291], [7.92, 9.127, 20.708], [1.559, 7.376, 20.987], [6.476, 0.378, 18.771], [8.25, 7.374, 22.515], [0.192, 7.378, 22.46], [6.807, 3.876, 20.987], [6.482, 3.772, 18.877], [5.126, 2.035, 18.449], [10.467, 2.317, 18.473], [8.681, 0.823, 14.654], [7.497, 0.27, 16.609], [9.33, 6.811, 11.911], [9.69, 4.502, 12.74], [6.108, 0.692, 14.361], [8.595, 3.77, 15.382], [10.243, 9.264, 14.867], [4.351, 6.057, 16.443], [4.558, 9.149, 14.554], [9.057, 1.809, 17.174], [5.661, 3.919, 14.646], [4.069, 6.051, 11.88], [6.201, 2.205, 16.689], [0.827, 0.774, 14.41], [10.026, 2.274, 15.339], [2.493, 0.287, 17.311], [7.765, 3.648, 17.224], [4.462, 3.255, 10.268]]}, "structure_after_r2SCAN": {"cell_angstrom": [10.5, 10.5, 28.0], "elements": "Si O Si O O Si Si O Si O O O O Si O Si O O O O Si O Si O O Si Si Si O O O O Si O O Si O O O Si O O O Si O Si O O O O O O O Si Si O O O O O O O Si Si Si O Si O O Si O O O Hf O O O Hf Hf O Hf O O O O O O O O O O Hf O O O Hf O O O Hf O O O O O Hf O O O Hf O Hf O Hf Hf O Hf O O O O O Hf Hf O Hf Hf O O O Hf O Hf Hf O O Hf O O O Hf O Hf Hf O Ca O O O O Ca O Ca O O Ca O O Sc Sc Sc Sc", "tags": "000011000110111111111010000111101010110101001101010011001110000000001100122111212212122122211111112122112221221221221211122211112212211221222111111111111111111111", "positions_angstrom": [[4.75, 7.036, 8.831], [2.42, 5.132, 6.085], [0.911, 1.338, 6.35], [9.968, 1.146, 5.581], [7.884, 0.262, 12.296], [7.046, 5.403, 9.383], [4.015, 5.354, 6.462], [6.361, 6.863, 9.041], [9.177, 10.267, 6.014], [9.983, 7.644, 9.638], [3.426, 0.78, 14.311], [8.077, 5.046, 8.183], [2.818, 4.386, 10.544], [2.03, 1.009, 13.485], [5.811, 4.471, 9.756], [1.698, 6.913, 13.813], [1.958, 2.589, 12.995], [0.157, 6.945, 14.271], [4.589, 1.31, 9.744], [1.694, 8.909, 10.012], [1.62, 4.82, 9.564], [4.184, 5.686, 8.071], [1.493, 9.093, 11.604], [8.884, 2.545, 8.295], [4.571, 6.675, 5.674], [6.017, 2.934, 6.437], [1.333, 4.062, 6.678], [7.47, 1.048, 13.62], [2.049, 7.78, 12.446], [6.324, 8.7, 16.78], [2.099, -0.042, 12.231], [9.097, 10.41, 7.654], [9.462, 5.227, 11.357], [2.568, 8.235, 5.693], [2.199, 5.381, 13.394], [8.727, 3.839, 7.322], [8.077, 9.001, 10.629], [7.088, 0.967, 9.875], [7.56, 3.459, 6.233], [9.37, 8.135, 11.03], [10.188, 4.301, 6.685], [7.35, 2.574, 13.115], [1.618, 2.688, 5.844], [0.97, 7.788, 9.046], [1.714, 6.374, 9.111], [8.149, 0.127, 10.706], [4.386, 8.223, 7.77], [10.381, 9.106, 11.92], [6.209, 0.022, 7.689], [9.579, 0.692, 10.104], [0.701, 8.116, 7.512], [10.209, 9.089, 5.493], [0.153, 4.768, 10.328], [1.894, 3.881, 14.001], [6.171, 10.5, 6.059], [0.667, 1.459, 7.949], [8.01, 5.127, 10.674], [5.114, 3.758, 12.197], [4.135, 7.312, 10.252], [5.818, 1.536, 5.598], [7.659, 10.104, 5.484], [1.819, 3.884, 8.2], [4.148, 8.184, 6.148], [5.887, 1.155, 8.799], [1.2, 8.951, 6.207], [4.926, 4.071, 6.045], [9.696, 1.158, 8.54], [5.078, 9.391, 5.558], [3.085, 3.555, 15.097], [6.375, 3.844, 13.172], [1.77, 10.483, 6.219], [5.759, 2.565, 8.008], [6.767, 5.47, 17.047], [4.051, 2.041, 22.169], [0.05, 9.045, 20.581], [1.104, 2.142, 16.898], [3.771, 9.206, 16.811], [5.124, 9.046, 18.425], [6.716, 7.291, 21.066], [9.275, 3.949, 18.536], [4.053, 5.54, 22.168], [2.907, 0.292, 22.591], [1.279, 3.776, 18.899], [5.35, 7.29, 22.539], [2.56, 7.62, 14.97], [0.052, 5.543, 20.581], [5.301, 9.044, 20.583], [1.222, 9.017, 16.875], [0.098, 3.791, 22.536], [7.826, 2.041, 20.778], [7.829, 5.542, 20.776], [9.163, 5.422, 14.521], [6.525, 7.298, 18.918], [7.755, 6.96, 15.143], [0.553, 3.943, 14.892], [5.22, 5.597, 18.397], [9.248, 7.245, 18.814], [0.885, 0.292, 18.864], [8.157, 3.792, 22.589], [-0.027, 5.617, 18.363], [5.298, 2.042, 20.582], [2.909, 7.292, 22.59], [9.484, 5.97, 16.656], [1.298, 7.345, 18.841], [0.047, 2.04, 20.578], [9.302, 2.04, 22.166], [2.906, 3.792, 22.594], [3.978, 7.31, 18.648], [5.348, 3.79, 22.538], [9.305, 9.04, 22.169], [3.67, 1.848, 16.886], [9.302, 5.54, 22.166], [0.1, 0.292, 22.538], [5.93, 5.993, 15.04], [1.466, 3.792, 21.065], [2.579, 9.042, 20.779], [2.679, 7.362, 17.05], [5.301, 5.541, 20.581], [5.005, 7.089, 13.8], [9.052, 9.094, 16.995], [1.634, 5.561, 17.029], [8.159, 0.293, 22.593], [4.053, 9.042, 22.168], [6.716, 0.292, 21.068], [7.184, 5.217, 13.448], [-0.035, 8.883, 18.45], [7.9, 7.332, 17.236], [3.835, 0.266, 18.821], [2.576, 2.042, 20.78], [2.58, 5.54, 20.779], [2.447, 3.736, 17.098], [5.349, 0.293, 22.54], [1.465, 0.291, 21.064], [4.736, 2.122, 15.201], [3.979, 3.894, 18.356], [7.828, 9.042, 20.785], [1.467, 7.291, 21.065], [6.42, 0.3, 18.843], [8.158, 7.289, 22.592], [0.1, 7.293, 22.537], [6.715, 3.791, 21.065], [6.426, 3.69, 18.949], [5.074, 1.967, 18.512], [10.404, 2.227, 18.536], [8.626, 0.735, 14.714], [7.439, 0.195, 16.668], [9.315, 6.798, 11.913], [9.681, 4.496, 12.765], [6.063, 0.653, 14.388], [8.567, 3.707, 15.442], [10.188, 9.198, 14.924], [4.327, 6.016, 16.509], [4.49, 9.09, 14.594], [8.993, 1.738, 17.237], [5.62, 3.871, 14.686], [4.079, 6.017, 11.869], [6.154, 2.148, 16.75], [0.78, 0.706, 14.461], [9.973, 2.201, 15.386], [2.447, 0.213, 17.367], [7.722, 3.577, 17.28], [4.461, 3.234, 10.256]]}, "run_times": ["melt and quench of 2 cells with the learned potential PET-MAD, 64 runs (162 atoms): 2,606 to 8,072 s each on 4 vCPUs (AMD EPYC, Intel Xeon).", "r²SCAN relaxation, 128 runs (162 atoms): 84 to 991 s each on 16 vCPUs (AMD EPYC, Intel Xeon).", "HSE06 single point, 4 runs (162 atoms): 425 to 813 s each on 16 vCPUs (AMD EPYC, Intel Xeon)."]}